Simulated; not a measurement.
{"formula": "Ca6Pt2In", "space_group": "Immm", "property": "magnetic moments under pressure", "method": {"name": "r²SCAN, from cells of slightly less and more volume with the shape and atoms relaxed, at 0 K", "program": "dft", "known_error": "In our tests of r²SCAN on three strongly magnetic metals, the net moment's fall with pressure was within 12% of the measured one in two of them, but three times too small in YFe₂, and in 29 crystals whose d ln m/d ln V was 1 or more, another meta-GGA found no magnetic order in half, and typically differed by a factor of two in the rest."}, "notes": ["The values leave out spin–orbit coupling."], "caution": "The crystal's structure or ground state is in some doubt; see the notes after the results.", "values": {"log_moment_slope_with_log_volume": -0.69, "hydrostatic_bulk_modulus_GPa": 37.8}, "structure": {"cell": {"a": 9.622, "b": 9.769, "c": 11.069}, "sites": [["Ca", "8l", 0, 0.3038, 0.2445], ["Ca", "8m", 0.1788, 0, 0.1568], ["Ca", "8n", 0.2937, 0.3225, 0], ["Pt", "4g", 0, 0.1965, 0], ["Pt", "4i", 0, 0, 0.3675], ["In", "2b", 0, 0.5, 0.5], ["In", "2d", 0.5, 0, 0.5]], "relaxed_in": "r²SCAN", "starting_structure": "a calculated one from the Alexandria database"}, "ground_state": {"method": "r²SCAN", "program": "dft", "energy_above_hull_meV_per_atom": 45, "magnetic_order": "ferromagnetic"}, "notes_on_the_results": {"notes": ["With 2% less and more volume (steps of 0.02 in ln V), and the shape and atoms relaxed, in the same magnetic order, the pressure changes by +0.78 and −0.73 GPa, which is a bulk modulus of 37.8 GPa. Each 1% of volume changes a by 0.35%, b by 0.36% and c by 0.29%.", "The integral of the spin density's size, which is 0.14 μB per atom, changes by +1.27% when squeezed and by −1.50% when stretched, so d ln m/d ln V is −0.69. The net moment changes by +0.011 and −0.014 μB per formula unit.", "The remaining notes are on the crystal's structure and ground state.", "DFT often gives a metal weak moments that the real one lacks, so this one's may not be real."]}, "run_times": {"this_property": ["r²SCAN relaxation in a fixed cell, 6 runs (18 atoms, 192 k-points, spin-polarised): from 2.3 min (3 steps) to 4.1 min (4 steps) on 16 vCPUs (Intel Xeon), summing to 19 min."]}}